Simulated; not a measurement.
{"formula": "BaPtV2O8", "space_group": "P-3", "property": "electric field gradients and quadrupole couplings", "method": {"name": "r²SCAN", "program": "dft", "known_error": "In our tests on 74 crystals, 83 quadrupole couplings of various elements lay typically 10% from the measured ones, and within 25% four times in five, though small ones can be far off."}, "notes": ["The gradients are for atoms at rest. Vzz is the tensor's principal value of largest size. A coupling is the size of eQVzz/h, for the isotope's tabulated quadrupole moment Q (Stone, IAEA, INDC(NDS)-0833, 2021). A site's number counts its element's sites in the structure's order.", "Spin–orbit coupling is left out, which can move the gradients at and beside Pt. In our tests it moved some heavy elements' by next to nothing, and Bi's in Bi₂Se₃ by over half.", "The remaining notes are on the crystal's structure and ground state.", "In our tests on thirteen oxides of pentavalent V, the gap in r²SCAN was from 13% narrower than the measured one to 30% wider, and more often wider.", "With spin–orbit coupling a gap in r²SCAN is usually too narrow, so it needn't be nearer the real one than the gap without."], "structure": {"cell": {"a": 5.182, "c": 7.446}, "sites": [["Ba", "1a", 0, 0, 0], ["Pt", "1b", 0, 0, 0.5], ["V", "2d", "1/3", "2/3", 0.2747], ["O", "2d", "1/3", "2/3", 0.0525], ["O", "6g", 0.0439, 0.3184, 0.3352]], "relaxed_in": "r²SCAN", "starting_structure": "a calculated one from the Alexandria database"}, "values": {"sites": {"Ba": {"Vzz_1e21_V_per_m2": -4.18, "asymmetry": 0.0, "isotope": "137Ba", "quadrupole_coupling_size_MHz": 23.8, "highest_NQR_line_MHz": 11.9}, "Pt": {"Vzz_1e21_V_per_m2": null}, "V": {"Vzz_1e21_V_per_m2": 1.01, "asymmetry": 0.0, "Vzz_axis": "along c (towards a neighbouring O)", "isotope": "51V", "quadrupole_coupling_size_MHz": 1.26, "highest_NQR_line_MHz": 0.271}, "O1": {"Vzz_1e21_V_per_m2": 1.21, "asymmetry": 0.0, "isotope": "17O", "quadrupole_coupling_size_MHz": 0.752, "highest_NQR_line_MHz": 0.226}, "O2": {"Vzz_1e21_V_per_m2": 9.69, "asymmetry": 0.24, "isotope": "17O", "quadrupole_coupling_size_MHz": 6.0, "highest_NQR_line_MHz": 1.78}}}, "ground_state": {"method": "r²SCAN", "program": "dft", "energy_above_hull_meV_per_atom": 12, "magnetic_order": "none"}, "notes_on_the_results": {"notes": ["In 10²¹ V/m², Vzz comes out as −0.22 (asymmetry 0.00) at Pt. That isn't given as a value, since it's what is left of large parts that cancel, on which our codes have disagreed.", "By Löwdin's projections, V's d orbitals hold 3.28 electrons, and dxy + dx²−y² − (dxz + dyz)/2 − dz² is −0.10, with z along the axis of Vzz. These counts move charge from anions to cations, so they compare only between sites with like neighbours, and to about 0.03 electron. A positive imbalance makes Vzz more positive, but uneven p orbitals, which aren't counted, often outweigh it."]}, "run_times": {"this_property": ["r²SCAN single point with electric field gradients (12 atoms, 245 k-points): 14 s on 4 vCPUs (AMD EPYC).", "r²SCAN single point (12 atoms, 245 k-points): 18 s on 4 vCPUs (AMD EPYC).", "Together these used 2.1 vCPU-minutes."]}}